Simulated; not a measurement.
{"formula": "SnGeS3", "space_group": "P2_1/c", "property": "point defect", "of": {"defect": "S on Sn's site"}, "method": {"name": "r²SCAN+rVV10 supercell at one k-point, searched from several starting structures in PBEsol, corrected for its size, and set against HSE06's band edges", "program": "VASP 6.6.1, with our DFT code for the band edges and the permittivity, and pydefect 0.10.1 for the correction"}, "notes": ["Charges from +2 to 0 were calculated, in a supercell of 60 atoms whose images lie 10.1 Å apart. There, at one mean-value k-point, away from Γ, VASP relaxed eleven defect structures with PBEsol, and then, with r²SCAN+rVV10, the best at each charge that the defect held. A relaxation stops, often at its first step in the second functional, once it is predicted to gain under 4 meV more in the first or 8 meV in the second, and that gain is counted. One that runs out of steps may have up to 50 meV left. The size correction (after Kumagai and Oba) uses a static permittivity of 9 to 57 by axis.", "The remaining notes are on the crystal's structure and ground state.", "The gap in r²SCAN+rVV10 is typically 20 to 30% too narrow, by our tests."], "caution": "Some of these results are doubtful; see the notes after them.", "structure": {"cell": {"a": 7.312, "b": 10.14, "c": 6.849, "beta": 105.2}, "sites": [["Sn", "4e", 0.1234, 0.0802, 0.2743], ["Ge", "4e", 0.3177, 0.7093, 0.4966], ["S", "4e", 0.0529, 0.6769, 0.9196], ["S", "4e", 0.2225, 0.5054, 0.415], ["S", "4e", 0.4907, 0.2159, 0.6873]], "relaxed_in": "r²SCAN+rVV10", "starting_structure": "a measured one from the Crystallography Open Database"}, "values": {"host_band_gap_eV": 2.17, "stable_charges": [2, 1, 0], "further_charges_may_be_stable": true, "transition_levels": [{"charges": "+2/+1", "above_valence_band_eV": 0.12, "below_conduction_band_eV": 2.05}, {"charges": "+1/0", "above_valence_band_eV": 0.15, "below_conduction_band_eV": 2.01}], "formation_energy_with_fermi_level_at_valence_band_top_eV": {"+2": 1.72, "+1": 1.84, "0": 1.99}, "formation_energy_with_fermi_level_in_mid_gap_eV": 1.99, "growth_for_these_energies": {"favours_the_defect": "most", "chemical_potentials_from_elements_at_0_K_eV": {"S": -0.49, "Sn": -0.58}, "in_equilibrium_with": ["solid GeS₂ from the Materials Project", "solid SnS₂ from the Materials Project"]}, "opposite_growth": {"chemical_potentials_from_elements_at_0_K_eV": {"S": -0.61, "Sn": -0.43}, "in_equilibrium_with": ["elemental Ge", "solid SnS from the Materials Project"], "adds_to_formation_energy_eV": 0.26}, "unpaired_electrons": {"+2": 0, "+1": 1, "0": 0}, "capture_of_a_carrier": {"charge_before": 1, "captures": "electron", "zero_phonon_line_eV": 2.01, "relaxation_energy_eV": 0.47, "mean_phonon_energy_meV": 30, "huang_rhys_factor": 15.8, "classical_barrier_to_nonradiative_capture_eV": 1.28, "emission_peak_if_radiative_eV": 1.55, "emission_width_at_300_K_eV": 0.38}}, "ground_state": {"method": "r²SCAN+rVV10", "program": "our DFT code", "energy_above_hull_meV_per_atom": 0, "magnetic_order": "none"}, "notes_on_the_results": {"notes": ["Aligned by the mean electrostatic potential, HSE06's valence-band top lies 0.22 eV below r²SCAN+rVV10's, and its conduction-band bottom 0.28 eV above r²SCAN+rVV10's, whose gap is 1.67 eV with the supercell's settings. These values leave out spin–orbit coupling, which hardly changes the ground state's gap. Unless it is said below, a deep level stays put while those edges move, so its depth changes by that edge's shift.", "At a charge of +2, it has 2 S at 2.07 Å, where Sn had 5 S at 2.63 to 2.93 Å (of which 3 S are now 3.21 to 3.58 Å away), and lies 0.9 Å off the site. At a charge of +1, with one unpaired electron and 64% of the atoms' spin on one Sn and two S, it has 2 S at 2.07 Å, where Sn had 5 S at 2.63 to 2.93 Å (of which 3 S are now 3.25 to 3.54 Å away), and lies 0.9 Å off the site. At a charge of 0, it has 2 S at 2.05 to 2.08 Å, where Sn had 5 S at 2.63 to 2.93 Å (of which 3 S are now 3.27 to 3.54 Å away), and lies 0.9 Å off the site.", "At a charge of +1 the defect can capture an electron from the conduction-band bottom, which frees 2.01 eV. The atoms then move, by 3.7 amu^½ Å in mass-weighted distance, and give 0.47 eV to phonons, so the emission peaks at 1.55 eV. Of that relaxation, 0.14 eV is the correction for the cell's size, mostly for the ions' polarisation beyond it. The motion and its forces are only those within the cell. By the forces that set off that motion, the phonons' mean energy is 30 meV, and so the Huang–Rhys factor is 16. That makes the band 0.28 eV wide at half its height in the cold, and 0.38 eV at 300 K. The two states' parabolas cross 1.3 eV up, which is the classical barrier to capture without light. Any error in HSE06's gap passes into these energies. Stiff modes rule the phonons' mean energy, so the Huang–Rhys factor is a lower bound. The electron is taken from its band's edge, though by this method it first traps itself in this crystal, by perhaps 0.27 eV, which would lower the zero-phonon line by as much. In our tests in GaN, this method's emission peaks were 0.15 to 0.9 eV too low.", "No run was made at a negative charge, since the search stops where PBEsol shows no level of the defect's own for more electrons, so such a state isn't ruled out. That near the valence-band top, and at so high a charge, (+2/+1) may not lie in the gap at all, given the error of the correction for the cell's size.", "The level (+2/+1) lies inside r²SCAN's own valence band, and would leave the gap if it moved with that edge to HSE06's. The level (+1/0) lies inside r²SCAN's own valence band, and would leave the gap if it moved with that edge to HSE06's. The charge +1 is stable by only 0.02 eV, which is within this method's error, so it may not be stable at all. Only the nearest neighbours are listed, so longer bonds may be left out.", "The remaining notes are on the crystal's structure and ground state.", "Learned potentials relaxed some other structures of this formula and put them higher, and DFT didn't calculate them, so one may still be lower."], "on_the_method": {"known_error": "This sort of defect wasn't checked systematically, but donors' levels deeper than 0.1 eV were 0.4 eV from measured ones on average, and anion vacancies' 0.6 eV; formation energies were 0.5 eV off for Schottky and Frenkel pairs, nearly all in halides, and a like calculation of neutral oxygen vacancies was 0.8 eV off."}}, "run_times": {"this_property": ["Our DFT code, r²SCAN single point (20 atoms, 20 k-points): 8 s on 4 vCPUs (AMD EPYC).", "Our DFT code, r²SCAN single point (20 atoms, 90 k-points): 15 s on 16 vCPUs (AMD EPYC).", "Our DFT code, r²SCAN single point with band energies, 2 runs (20 atoms, 20 k-points): 9 s (bands at 30 k-points) and 16 s (bands at 78 k-points) on 16 vCPUs (AMD EPYC).", "Our DFT code, r²SCAN single point with band energies (20 atoms, 20 k-points, bands at 10 k-points): 10 s on 4 vCPUs (AMD EPYC).", "Our DFT code, HSE06 single point with band energies (20 atoms, 24 k-points, bands at 2 k-points): 2.1 min on 32 vCPUs (AMD EPYC).", "Our DFT code, r²SCAN single point with band energies (20 atoms, 40 k-points, bands at 4 k-points): 20 s on 4 vCPUs (AMD EPYC).", "Our DFT code, r²SCAN DFPT Γ-point phonons, permittivity and Born charges with their ground state (20 atoms, 32 k-points, further k-points of its own for the field's response): 88 s on 16 vCPUs (AMD EPYC).", "Our DFT code, r²SCAN DFPT Γ-point phonons with their ground state (20 atoms, 120 k-points): 2.5 min on 16 vCPUs (AMD EPYC).", "pydefect, finite-size charge corrections, 9 runs: 2 to 3 s each on 4 vCPUs (AMD EPYC), summing to 24 s.", "Its runs, timed or not, include those on the perfect crystal, and any on an element, but not those behind its hull of competing phases."]}}